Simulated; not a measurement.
{"formula": "Sc2Zn2In", "space_group": "P4/mbm", "property": "plasma frequency and Fermi velocity", "method": {"name": "r²SCAN", "program": "The DFT code and BoltzTraP2 26.3.1", "known_error": "In our tests on 28 metals, its plasma frequencies missed the measured ones by 13% in the median and were mostly too high, most of all in the magnets Fe and FeSn, at 1.7 and 2.6 times the measured."}, "notes": ["BoltzTraP2 interpolated the bands from 690 irreducible k-points. The sums over the Fermi surface are at 300 K, without spin–orbit coupling. The plasma frequency is Drude's, unscreened. All electrons are taken to have one mean free path λ, which isn't calculated. Correlations that make electrons heavier are left out."], "structure": {"cell": {"a": 7.118, "c": 3.806}, "sites": [["Sc", "4g", 0.1686, 0.6686, 0], ["Zn", "4h", 0.3753, 0.8753, 0.5], ["In", "2b", 0, 0, 0.5]], "relaxed_in": "r²SCAN", "starting_structure": "a calculated one from the Open Quantum Materials Database"}, "values": {"plasma_frequency_eV": 3.7, "rms_fermi_velocity_1e5_m_per_s": 4.29, "resistivity_times_mean_free_path_1e-16_ohm_m2": 16.1, "lowest_plasma_frequency_eV": 2.76, "highest_plasma_frequency_eV": 5.08, "resistivity_times_mean_free_path_along_best_axis_1e-16_ohm_m2": 8.43, "resistivity_times_mean_free_path_along_worst_axis_1e-16_ohm_m2": 29.4}, "ground_state": {"method": "r²SCAN", "program": "dft", "energy_above_hull_meV_per_atom": 9, "magnetic_order": "none"}, "notes_on_the_results": {"notes": ["The plasma frequency is 2.76 eV in the ab plane and 5.08 along c, with a root mean square of 3.70. On their own k-mesh, these sums have 0.55 states per eV and atom at the Fermi level.", "The resistivity times λ is 29.4 × 10⁻¹⁶ Ω m² in the ab plane and 8.43 along c, with a harmonic mean of 16.1."]}, "run_times": {"this_property": ["r²SCAN single point with band energies (10 atoms, 224 k-points, bands at 54 k-points): 16 s on 4 vCPUs (AMD EPYC).", "r²SCAN single point with band energies, 6 runs (10 atoms, 224 k-points): from 8 s (bands at 120 k-points) to 15 s (bands at 690 k-points) on 16 vCPUs (AMD EPYC), summing to 71 s.", "BoltzTraP2, band interpolation and Boltzmann transport, 4 runs (10 atoms, 8 bands): from 3 s (54 irreducible k-points) to 10 s (690 irreducible k-points) on 4 vCPUs, summing to 21 s.", "Together these used 21 vCPU-minutes."]}}